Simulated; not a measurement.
{"formula": "Cd3In2F8", "space_group": "C2/m", "property": "relaxed structure and formation energy", "method": {"name": "r²SCAN+rVV10", "program": "dft", "known_error": "On layered crystals in our tests, it missed measured formation enthalpies by 0.08 eV per atom and volumes by 1.9% on average; but in 131 F-rich crystals, r²SCAN+rVV10, mostly without a U, made every volume smaller than the measured one, by 6% on average. Its competing phases and elements may have used any of our builds. Put on one zero, their energies agreed within 0.13 meV per atom in nine of ten, but about one magnetic run in fifty ended in another state."}, "notes": ["A learned potential took the relaxation's first steps, and DFT finished it. No distortion of lower symmetry was looked for, except any that an order of spins or orbitals brings, so the crystal may be unstable against one.", "The hull is built from a list of measured and predicted phases of these elements, in the same method. Most of those were relaxed by a learned potential and then loosely by DFT, which in a few left the potential's cell as it was.", "A label such as Cd1 counts that element's sites, in the structure's order.", "The formation energy is relative to hcp Cd, fcc In and F₂ molecules.", "Our list of phases has no other structure of this formula, so none was compared.", "The gap of a halide in r²SCAN+rVV10 is typically 25 to 35% too narrow, by our tests."], "values": {"formation_energy_eV_per_atom": -2.208, "energy_above_hull_meV_per_atom": 127, "cohesive_energy_eV_per_atom": 3.47, "band_gap_eV": 1.86, "gap_is_direct": false, "least_direct_gap_eV": 2.07, "density_g_per_cm3": 4.85, "volume_Å3_per_atom": 18.93, "magnetic_order": "none", "dimensions_of_bonding": 2, "is_polar": false, "nearest_neighbours_Å": {"Cd–F": 2.22, "In–F": 2.37}, "neighbours": {"Cd1": "6 F (2 at 2.22 and 4 at 2.24 Å) [CdF₆ octahedron, angles 82 to 98°]", "Cd2": "6 F (2 at 2.22, 2 at 2.23 and 2 at 2.25 Å) [CdF₆ octahedron, angles 79 to 97°]", "In": "3 F (2 at 2.37 and 1 at 2.38 Å) [InF₃ trigonal pyramid]", "F1": "3 Cd (1 at 2.22 and 2 at 2.25 Å)", "F2": "2 Cd at 2.22 Å and 1 In at 2.38 Å", "F3": "2 Cd at 2.23 and 2.24 Å and 1 In at 2.37 Å"}, "shortest_distances_of_other_pairs_Å": {"Cd–Cd": 3.24}, "lowest_mixture_of_other_formulas": [{"formula": "CdIn2F4", "space_group": "I4/mmm", "share_of_atoms": 0.538, "formation_energy_eV_per_atom": -2.167, "structure_is_from": "Alexandria"}, {"formula": "CdF2", "space_group": "Fm-3m", "share_of_atoms": 0.462, "formation_energy_eV_per_atom": -2.529, "structure_is_from": "the Materials Project"}], "energy_above_that_mixture_meV_per_atom": 127}, "structure": {"cell": {"a": 13.343, "b": 6.723, "c": 5.83, "beta": 109.74}, "sites": [["Cd", "2a", 0, 0, 0], ["Cd", "4h", 0, 0.2589, 0.5], ["In", "4i", 0.3026, 0, 0.8478], ["F", "4i", 0.0846, 0, 0.4002], ["F", "4i", 0.402, 0, 0.5778], ["F", "8j", 0.0871, 0.2522, 0.9007]], "relaxed_in": "r²SCAN+rVV10", "before_relaxation": {"source": "a calculated one from the Alexandria database", "space_group": "C2/m", "cell": {"a": 13.484, "b": 6.977, "c": 5.994, "beta": 110.77}, "sites": [["Cd", "2a", 0, 0, 0], ["Cd", "4h", 0, 0.2566, 0.5], ["In", "4i", 0.3023, 0, 0.843], ["F", "4i", 0.0868, 0, 0.4052], ["F", "4i", 0.4035, 0, 0.5696], ["F", "8j", 0.0924, 0.2365, 0.8984]]}}, "notes_on_the_results": {"notes": ["Through its 6 F, each Cd shares edges with 4 Cd, and corners with 4 In. Through its 3 F, In shares corners with 6 Cd.", "The strongest bonds, judged by their lengths, form layers, and the shortest contact between those is In–F at 3.18 Å.", "No moments survive from a start with parallel spins.", "The band gap is indirect, from a point near k = (0.3, 0, 0.2) to the zone-boundary point k = (1, 0, 0). The least direct gap lies at the zone-boundary point k = (1, 0, 0). Here k is in the reciprocal axes of the conventional cell."]}, "run_times": {"relaxation_and_ground_state": ["The learned potential PET-MAD, first guess at the structure, which DFT may not use (13 atoms): 13 s on 4 vCPUs (Intel Xeon).", "r²SCAN+rVV10 single point (13 atoms, 48 k-points, spin-polarised): 27 s on 4 vCPUs (Intel Xeon).", "r²SCAN+rVV10 relaxation, 2 runs (13 atoms): 12 s (160 k-points, 2 steps) and 16 s (48 k-points, 9 steps) on 16 vCPUs (Intel Xeon).", "r²SCAN+rVV10 single point with band energies (13 atoms, 48 k-points, bands at 84 k-points): 6 s on 16 vCPUs (Intel Xeon).", "r²SCAN+rVV10 single point with band energies (13 atoms, 48 k-points, bands at 16 k-points): 9 s on 4 vCPUs (Intel Xeon).", "Together these used 12 vCPU-minutes."]}}